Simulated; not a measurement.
{"formula": "HfS2", "space_group": "P-3m1", "property": "point defect", "of": {"defect": "W on Hf's site"}, "method": {"name": "r²SCAN+rVV10 supercell at one k-point, searched from several starting structures in PBEsol, relaxed in VASP, given its energies by single points in our DFT code, corrected for its size, and set against HSE06's band edges, with VASP's changes of energy in a larger supercell of 108 atoms", "program": "VASP 6.6.1 for the supercells' structures, with our DFT code for their energies, our DFT code for the band edges and the permittivity, our DFT code for the search for higher spins, and pydefect 0.10.1 for the correction", "known_error": "Twenty-nine levels of Ti to Cu, nearly all in tetrahedral semiconductors, were 0.2 eV from measured ones on average, but both in gaps of over 3.5 eV were 0.8 too high; formation energies were 0.5 eV off for Schottky and Frenkel pairs, nearly all in halides, and a like calculation of neutral oxygen vacancies was 0.8 eV off; those tests had no larger supercell and no 4d or 5d guest. All those tests but the oxygen vacancies' had VASP's energies for the supercells, and not our DFT code's. For those energies the cells weren't relaxed again in our DFT code, which would usually change the energies only slightly. A capture's relaxation and emission peak are more sensitive to that."}, "notes": ["Charges from +2 to −2 were calculated, in a supercell of 54 atoms whose images lie 10.9 Å apart. There, at one mean-value k-point, away from Γ, VASP relaxed 21 defect structures with PBEsol, and then, with r²SCAN+rVV10, the best at each charge that the defect held. A relaxation stops, often at its first step in the second functional, once it is predicted to gain under 4 meV more in the first or 8 meV in the second, and that gain is counted. One that runs out of steps may have up to 50 meV left. The size correction (after Kumagai and Oba) uses a static permittivity of 5 to 36 by axis.", "Where W has a partly filled d or f shell, its levels are less sure, since r²SCAN misplaces such a shell.", "Spin–orbit coupling is left out, though it is strong in the 5d shell of W, so any level or spin that involves that shell is less sure.", "The remaining notes are on the crystal's structure and ground state.", "The gap in r²SCAN+rVV10 is typically 20 to 30% too narrow, by our tests."], "caution": "The crystal's structure or ground state is in some doubt; see the notes after the results.", "values": {"host_band_gap_eV": 1.86, "stable_charges": null, "transition_levels": [{"charges": "+2/+1", "above_valence_band_eV": null, "below_conduction_band_eV": null}, {"charges": "+1/0", "above_valence_band_eV": 0.84, "below_conduction_band_eV": 1.02}, {"charges": "0/-1", "above_valence_band_eV": 1.14, "below_conduction_band_eV": 0.72}], "formation_energy_with_fermi_level_at_valence_band_top_eV": {"+2": null, "+1": 1.03, "0": 1.86, "-1": 3.0}, "formation_energy_with_fermi_level_in_mid_gap_eV": 1.86, "growth_for_these_energies": {"favours_the_defect": "most", "chemical_potentials_from_elements_at_0_K_eV": {"W": -2.44, "Hf": -5.11}, "in_equilibrium_with": ["solid WS₂ from the Materials Project"]}, "unpaired_electrons": {"+2": 0, "+1": 1, "0": 2, "-1": 3}, "capture_of_a_carrier": {"charge_before": 1, "captures": "electron", "zero_phonon_line_eV": 1.02, "relaxation_energy_eV": 0.41, "mean_phonon_energy_meV": 29, "huang_rhys_factor": 14.2, "classical_barrier_to_nonradiative_capture_eV": 0.23, "emission_peak_if_radiative_eV": 0.61, "emission_width_at_300_K_eV": 0.36}}, "structure": {"cell": {"a": 3.63, "c": 5.88}, "sites": [["Hf", "1a", 0, 0, 0], ["S", "2d", "1/3", "2/3", 0.2445]], "relaxed_in": "r²SCAN+rVV10", "starting_structure": "a calculated one from the Materials Project"}, "ground_state": {"method": "r²SCAN+rVV10", "program": "our DFT code", "energy_above_hull_meV_per_atom": 0, "magnetic_order": "none"}, "notes_on_the_results": {"notes": ["Aligned by the mean electrostatic potential, HSE06's valence-band top lies 0.30 eV below r²SCAN+rVV10's, and its conduction-band bottom 0.20 eV above r²SCAN+rVV10's, whose gap is 1.35 eV with the supercell's settings. These values leave out spin–orbit coupling, which hardly changes the ground state's gap. Unless it is said below, a deep level stays put while those edges move, so its depth changes by that edge's shift.", "The formation energies and levels are from single points in our DFT code with r²SCAN+rVV10, at the same k-point, on the structures that VASP relaxed: the perfect cell's and the defect's at charges of +2, +1, 0, −1 and −2. The elements' energies are our DFT code's too, as the chemical potentials are. The structures, the spins, the orbitals that decide which states count, the changes in the larger supercell and the relaxation that follows a capture are VASP's. So are r²SCAN's own gap and band edges above.", "With r²SCAN+rVV10, VASP also relaxed the states that are stable or nearly so in a larger supercell, of 108 atoms whose images lie 13.9 Å apart, and corrected them likewise. That changed their energies by −0.20 eV at +2, −0.02 eV at +1, +0.09 eV at 0 and −0.09 eV at −1. The results include those changes, while the structures, the relaxation that follows a capture and any other state's energy are the first cell's. Counting from the valence-band top, the first cell alone gave (+2/+1) at 0.38 eV; (+1/0) at 0.73 eV; (0/−1) at 1.31 eV. Not all of that is settled. A still larger cell might move (+2/+1), (+1/0) and (0/−1) by up to as much again, either way.", "At a charge of +2, it has 6 S at 2.31 to 2.54 Å, where Hf had 6 S at 2.54 Å, and lies 0.3 Å off the site. At a charge of +1, with one unpaired electron and 79% of the atoms' spin on one W, it has 6 S at 2.31 to 2.53 Å, where Hf had 6 S at 2.54 Å. At a charge of 0, with two unpaired electrons and 83% of the atoms' spin on one W, it has 6 S at 2.45 to 2.51 Å, where Hf had 6 S at 2.54 Å. At a charge of −1, with three unpaired electrons and 82% of the atoms' spin on one W, it has 6 S at 2.51 Å, where Hf had 6 S at 2.54 Å.", "Where a closed shell's last filled and first empty orbitals lay close in energy and were at least partly localised, our DFT code relaxed it in r²SCAN+rVV10 both without spin and as a triplet, in the first supercell. For the charge of +2, where they lay 0.47 eV apart, the triplet puts a hole into the valence band, and so isn't counted as a state of the defect; its total energy is 0.37 eV higher than the closed shell's. For the charge of −2, where they lay 0.10 eV apart, the triplet puts an electron into the conduction band, and so isn't counted as a state of the defect; its total energy is 0.58 eV lower than the closed shell's. With the true, wider gap the defect might hold such a triplet, so the spin at −2 is unsure in r²SCAN+rVV10. The spins' order may differ in the larger supercell, where they weren't compared. No state with opposed spins and no net moment was sought.", "For the charge of −2 the higher spin is passed over only for how its spread carriers are counted. With the true, wider gap the defect might hold them otherwise than in r²SCAN+rVV10, and that spin might then be the lower. So the energy at a charge of −2 turns on that, and isn't settled. That leaves the list of stable charges unsettled.", "At a charge of +1 the defect can capture an electron from the conduction-band bottom, which frees 1.02 eV. The atoms then move, by 2.9 amu^½ Å in mass-weighted distance, and give 0.41 eV to phonons, so the emission peaks at 0.61 eV. Of that relaxation, 0.21 eV is the correction for the cell's size, mostly for the ions' polarisation beyond it. The motion and its forces are only those within the cell. By the forces that set off that motion, the phonons' mean energy is 29 meV, and so the Huang–Rhys factor is 14. That makes the band 0.26 eV wide at half its height in the cold, and 0.36 eV at 300 K. The two states' parabolas cross 0.23 eV up, which is the classical barrier to capture without light. Any error in HSE06's gap passes into these energies. Stiff modes rule the phonons' mean energy, so the Huang–Rhys factor is a lower bound. This isn't the light of a transition within W's own d or f shells, which wasn't calculated. In our tests in GaN, this method's emission peaks were 0.15 to 0.9 eV too low.", "This method gives each carrier all of its band edge's move from r²SCAN to HSE06, or none of it, though a carrier may really take a part. Carriers that several atoms near the defect share, or that spread widely only in the larger supercell, are given none, which may leave the calculated state too low at a charge of +2 and +1. So the energy at a charge of +2 turns on that, and isn't settled. That leaves the list of stable charges and the level (+2/+1) unsettled.", "These numbers aren't settled, and are only for information. The charges that came out stable are +2, +1, 0 and −1. With the Fermi level at the valence-band top, the formation energy came out at 0.47 eV at a charge of +2 and 5.33 eV at −2. Counted from the valence-band top, the runs put the level (+2/+1) at 0.56 eV.", "Each charge's spin was chosen at a k-point that splits degenerate levels, and in PBEsol unless another came close there or a triplet was run as above, so a higher one may be the true one. Only the nearest neighbours are listed, so longer bonds may be left out.", "The remaining notes are on the crystal's structure and ground state.", "Only estimates put some other structures of this formula higher, so one may still be lower. They rest on stored DFT results in our DFT code's r²SCAN, shifted by a fit to the scale of our DFT code's r²SCAN+rVV10. Only the shift depends on structures that a learned potential relaxed."]}, "run_times": {"this_property": ["Our DFT code, r²SCAN single point, 2 runs (3 atoms): 3 s (196 k-points) and 5 s (700 k-points) on 4 vCPUs (AMD EPYC).", "Our DFT code, r²SCAN single point with band energies, 3 runs (3 atoms): from 4 s (320 k-points, bands at 4 k-points) to 6 s (196 k-points, bands at 119 k-points) on 4 vCPUs (AMD EPYC), summing to 15 s.", "Our DFT code, HSE06 single point with band energies (3 atoms, 288 k-points, bands at 4 k-points): 27 s on 16 vCPUs (AMD EPYC).", "Our DFT code, r²SCAN DFPT Γ-point phonons, permittivity and Born charges with their ground state (3 atoms, 288 k-points, further k-points of its own for the field's response): 22 s on 4 vCPUs (AMD EPYC).", "pydefect, finite-size charge corrections, 25 runs: 2 to 3 s each on 4 vCPUs, summing to 59 s.", "Our DFT code, r²SCAN+rVV10 relaxation of a supercell's atoms, to compare its spins, 4 runs (54 atoms, 1 k-point): from 53 s (2 steps) to 6.7 min (spin-polarised, 5 steps) on 4 vCPUs (Intel Xeon), summing to 15 min.", "Our DFT code, r²SCAN+rVV10 single point, 6 runs (54 atoms, 1 k-point): from 35 s (charged cell) to 1.9 min (spin-polarised) on 4 vCPUs (Intel Xeon), summing to 6.8 min.", "Our DFT code, r²SCAN+rVV10 single point with band energies (3 atoms, 320 k-points, bands at 4 k-points): 9 s on 4 vCPUs (Intel Xeon).", "Its runs, timed or not, include those on the perfect crystal, and any on an element, but not those behind its hull of competing phases."]}}